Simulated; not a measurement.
{"formula": "Tl2HgCl3F", "space_group": "Immm", "property": "relaxed structure and formation energy", "method": {"name": "r²SCAN+rVV10", "program": "our DFT code"}, "notes": ["A learned potential took the relaxation's first steps, and DFT finished it. No distortion of lower symmetry was looked for, except any that an order of spins or orbitals brings, so the crystal may be unstable against one.", "The values with spin–orbit coupling rest on a further run, with no atom moved. All the others leave it out. In our tests on six compounds, our DFT code and VASP differed by 0.01 eV per atom on average in the coupling's effect on the formation energy.", "The hull is built from a list of measured and predicted phases of these elements, in the same method. Most of those were relaxed by a learned potential and then loosely by DFT, which in a few left the potential's cell as it was.", "Without spin–orbit coupling, which lowers free atoms of Tl, Pb, Bi and Po, the cohesive energy is too high.", "A label such as Cl1 counts that element's sites, in the structure's order.", "Our list of phases has no other structure of this formula, so none was compared.", "Without spin–orbit coupling, the gap in r²SCAN+rVV10 of a halide of Tl or Pb is typically about 10% too narrow.", "With spin–orbit coupling a gap in r²SCAN+rVV10 is usually too narrow, so it needn't be nearer the real one than the gap without."], "values": {"formation_energy_eV_per_atom": -1.213, "energy_above_hull_meV_per_atom": 57, "cohesive_energy_eV_per_atom": 2.68, "band_gap_eV": 1.88, "gap_is_direct": false, "least_direct_gap_eV": 2.71, "density_g_per_cm3": 6.5, "volume_Å3_per_atom": 26.8, "magnetic_order": "none", "formation_energy_with_spin_orbit_eV_per_atom": -1.153, "band_gap_with_spin_orbit_eV": 1.78, "least_direct_gap_with_spin_orbit_eV": 2.69, "dimensions_of_bonding": 3, "is_polar": false, "nearest_neighbours_Å": {"Hg–F": 2.25, "Hg–Cl": 2.59, "Tl–Cl": 3.09}, "neighbours": {"Tl": "7 Cl (1 at 3.09, 2 at 3.22 and 4 at 3.45 Å)", "Hg": "2 F at 2.25 Å (180° apart) and 4 Cl (2 at 2.59 and 2 at 2.66 Å) [HgF₂Cl₄ octahedron]", "Cl1": "2 Hg at 2.59 Å (180° apart) and 4 Tl at 3.22 Å", "Cl2": "1 Hg at 2.66 Å and 5 Tl (1 at 3.09 and 4 at 3.45 Å)", "F": "2 Hg at 2.25 Å (180° apart)"}, "shortest_distances_of_other_pairs_Å": {"Tl–F": 3.47}, "lowest_mixture_of_other_formulas": [{"formula": "TlHgCl3", "space_group": "Pnma", "share_of_atoms": 0.714, "formation_energy_eV_per_atom": -1.022, "structure_is_from": "the Materials Project"}, {"formula": "TlF", "space_group": "Pbcm", "share_of_atoms": 0.286, "formation_energy_eV_per_atom": -1.889, "structure_is_from": "the Materials Project"}], "energy_above_that_mixture_meV_per_atom": 57}, "structure": {"cell": {"a": 4.497, "b": 5.177, "c": 16.115}, "sites": [["Tl", "4i", 0, 0, 0.3568], ["Hg", "2a", 0, 0, 0], ["Cl", "2d", 0.5, 0, 0.5], ["Cl", "4i", 0, 0, 0.1652], ["F", "2b", 0, 0.5, 0.5]], "relaxed_in": "r²SCAN+rVV10", "before_relaxation": {"source": "a calculated one from the Alexandria database", "space_group": "Immm", "cell": {"a": 4.658, "b": 5.35, "c": 16.306}, "sites": [["Tl", "4i", 0, 0, 0.3578], ["Hg", "2a", 0, 0, 0], ["Cl", "2d", 0.5, 0, 0.5], ["Cl", "4i", 0, 0, 0.1631], ["F", "2b", 0, 0.5, 0.5]]}}, "notes_on_the_results": {"notes": ["Through its 7 Cl, Tl shares faces with 2 Tl, edges with 7 Tl and 4 Hg, and corners with 6 Tl and 1 Hg. Through its 4 Cl and 2 F, Hg shares edges with 8 Tl, and corners with 2 Tl and 4 Hg (Hg–F/Cl–Hg 180°).", "The formation energy is relative to hcp Tl, solid Hg, Cl₂ molecules and F₂ molecules.", "No moments survive from a start with parallel spins.", "The band gap is indirect, from the zone-boundary point k = (0.5, 0.5, 0) to the zone-boundary point k = (0, 0, 1). The least direct gap lies at the zone-boundary point k = (0, 0, 1). Here k is in the reciprocal axes of the conventional cell."], "on_the_method": {"known_error": "On compounds with a large volume per atom in our tests, it missed measured formation enthalpies by 0.06 eV per atom and volumes by 1.7% on average. Its competing phases and elements may have used any of our builds. Put on one zero, their energies agreed within 0.13 meV per atom in nine of ten, but about one magnetic run in fifty ended in another state."}}, "run_times": {"relaxation_and_ground_state": ["The learned potential PET-MAD, first guess at the structure, which DFT may not use (7 atoms): 10 s on 4 vCPUs (Intel Xeon).", "Our DFT code, r²SCAN+rVV10 single point, 2 runs (7 atoms): 9 s (36 k-points) and 13 s (64 k-points, spin-polarised) on 4 vCPUs (Intel Xeon).", "Our DFT code, r²SCAN+rVV10 relaxation (7 atoms, 64 k-points, 8 steps): 24 s on 4 vCPUs (Intel Xeon).", "Our DFT code, r²SCAN+rVV10 relaxation (7 atoms, 240 k-points, 2 steps): 7 s on 16 vCPUs (Intel Xeon).", "Our DFT code, r²SCAN+rVV10 single point with band energies, 2 runs (7 atoms, 64 k-points): 10 s (bands at 9 k-points) and 11 s (bands at 60 k-points) on 4 vCPUs (Intel Xeon).", "Our DFT code, r²SCAN+rVV10+SOC single point with band energies (7 atoms, 36 k-points, bands at 9 k-points): 21 s on 4 vCPUs (Intel Xeon).", "Our DFT code, r²SCAN+rVV10+SOC single point with band energies (7 atoms, 36 k-points, with a search for the band edges over many further k-points): 11 s on 16 vCPUs (Intel Xeon).", "Together these used 11 vCPU-minutes."]}}